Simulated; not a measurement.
{"formula": "C15H22N2", "space_group": "P2_1", "property": "effective masses", "method": {"name": "r²SCAN+rVV10 without spin–orbit coupling or phonons, as the bare bands' conductivity masses, averaged over each edge's carriers at 300 K", "program": "The DFT code and BoltzTraP2 26.3.1"}, "notes": ["A carrier's mass is the harmonic mean over directions.", "The distance to the next band is the least at one k-point, among the states within 0.1 eV of the edge.", "A density-of-states mass gives the effective density of states at 300 K, and can lie under the conductivity mass where a band isn't parabolic.", "Values are capped at 50 mₑ. A heavier mass is only rough, and the interpolation's noise can make it far too light.", "Coordinates of k are in the reciprocal axes of the conventional cell.", "The remaining notes are on the crystal's structure and ground state.", "In a crystal of molecules, the gap in r²SCAN+rVV10 was typically 35 to 45% narrower than by G₀W₀ in our tests."], "structure": {"cell": {"a": 8.461, "b": 7.996, "c": 9.73, "beta": 94.58}, "sites": [["C", "2a", 0.0402, 0, 0.2319], ["C", "2a", 0.0763, 0.6276, 0.7868], ["C", "2a", 0.0857, 0.9389, 0.3642], ["C", "2a", 0.1121, 0.9368, 0.118], ["C", "2a", 0.1944, 0.4348, 0.3745], ["C", "2a", 0.2012, 0.8164, 0.3811], ["C", "2a", 0.227, 0.8142, 0.137], ["C", "2a", 0.248, 0.421, 0.128], ["C", "2a", 0.2744, 0.7518, 0.2685], ["C", "2a", 0.3163, 0.1031, 0.6498], ["C", "2a", 0.3245, 0.4536, 0.2742], ["C", "2a", 0.4117, 0.1128, 0.8992], ["C", "2a", 0.4277, 0.3632, 0.7494], ["C", "2a", 0.4462, 0.1721, 0.7545], ["C", "2a", 0.4464, 0.3166, 0.3114], ["H", "2a", 0.0321, -0.0106, 0.4527], ["H", "2a", 0.0779, 0.9828, 0.0153], ["H", "2a", 0.0914, 0.5128, 0.3452], ["H", "2a", 0.1542, 0.3051, 0.3738], ["H", "2a", 0.1518, 0.509, 0.1023], ["H", "2a", 0.2043, 0.1665, 0.6646], ["H", "2a", 0.1975, 0.2952, 0.1227], ["H", "2a", 0.2403, 0.4664, 0.4793], ["H", "2a", 0.2382, 0.7704, 0.4833], ["H", "2a", 0.2799, 0.7662, 0.0476], ["H", "2a", 0.293, 0.1547, 0.9197], ["H", "2a", 0.296, 0.9701, 0.6623], ["H", "2a", 0.3045, 0.3936, 0.7634], ["H", "2a", 0.3328, 0.4306, 0.0498], ["H", "2a", 0.3471, 0.1273, 0.5449], ["H", "2a", 0.3845, 0.1966, 0.3042], ["H", "2a", 0.4126, 0.977, 0.9076], ["H", "2a", 0.4563, 0.4133, 0.6499], ["H", "2a", 0.4588, 0.8105, 0.7577], ["H", "2a", 0.4946, 0.1646, 0.9799], ["H", "2a", 0.4986, 0.3305, 0.417], ["H", "2a", 0.501, 0.4278, 0.8299], ["N", "2a", 0.1706, 0.7322, 0.8028], ["N", "2a", 0.3933, 0.6267, 0.2913]], "relaxed_in": "r²SCAN+rVV10", "starting_structure": "a measured one from the Crystallography Open Database"}, "values": {"electron_mass_mₑ": 8.2, "electron_masses_by_direction_mₑ": {"along a": 3.8, "along b": 13, "normal to the ab plane": 37}, "electron_density_of_states_mass_mₑ": 8.9, "effective_density_of_conduction_states_at_300_K_per_cm3": 6.6e+20, "conduction_bottom_at": "near k = (0.5, 0.39, 0)", "distance_to_the_next_conduction_band_eV": 0.0, "hole_mass_mₑ": 15, "hole_masses_by_direction_mₑ": {"along b": 10, "along c": 11, "normal to the bc plane": "over 50"}, "hole_density_of_states_mass_mₑ": 7.8, "effective_density_of_valence_states_at_300_K_per_cm3": 5.5e+20, "valence_top_at": "zone-boundary point k = (0.5, 0, 0)", "distance_to_the_next_valence_band_eV": 0.0}, "ground_state": {"method": "r²SCAN+rVV10", "program": "dft", "energy_above_hull_meV_per_atom": 140, "magnetic_order": "none"}, "notes_on_the_results": {"notes": ["Holes, whose edge lies at the zone-boundary point k = (0.5, 0, 0): 10.2 mₑ along b, 10.9 along c and 63 normal to the bc plane, with a harmonic mean of 14.6. Their density-of-states mass, with all bands and valleys, is 7.82 mₑ. At the edge's own wavevector, the next band lies 0.12 eV lower. Among the states within 0.1 eV of the edge, that vertical distance falls to zero.", "The remaining notes are on the crystal's structure and ground state.", "Its volume ends 6% smaller than in the measured structure from which it began. The calculation leaves out thermal and zero-point expansion."], "on_the_method": {"known_error": "We have no test on crystals of molecules or on bands as narrow as its electrons' and holes', whose masses depend strongly on the functional, and whose real carriers often hop as small polarons."}}, "run_times": {"this_property": ["r²SCAN+rVV10 single point with band energies, 5 runs (78 atoms, 3×3×3 k-mesh): from 32 s (bands at 28 k-points) to 3.8 min (bands at 320 k-points) on 16 vCPUs (Intel Xeon), summing to 10 min.", "BoltzTraP2, band interpolation and Boltzmann transport (78 atoms, 4 bands, 205 irreducible k-points): 3 s on 4 vCPUs (AMD EPYC).", "Together these used 2.7 vCPU-hours."]}}